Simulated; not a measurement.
{"formula": "Ba2CuF6", "space_group": "I4/mmm", "property": "magnetic ground state among collinear orders", "method": {"name": "r²SCAN", "program": "dft", "known_error": "On insulators without a U in our tests, it told rightly whether a magnet has a net moment or is an antiferromagnet in 124 of 135, missed measured ordered moments by 0.4 μB on average, and gave an order to 9 of 22 that really have none. Its competing phases and elements may have used one too. Put on one zero, their energies agreed within 0.13 meV per atom in nine of ten, but about one magnetic run in fifty ended in another state."}, "notes": ["The moments are spins alone, and a site's is that within a sphere whose radius is about 0.4 of its atom's shortest bond.", "A label such as F1 counts that element's sites, in the structure's order.", "A measured crystal that otherwise matches it is reported with a distortion to a lower symmetry, which the calculated one lacks.", "A real form can lie above another if it is made at high pressure or temperature. DFT can also misrank two forms, as r²SCAN puts rutile above anatase, and hcp Co above bcc."], "caution": "Some of these results are doubtful; see the notes after them.", "structure": {"cell": {"a": 4.181, "c": 15.354}, "sites": [["Ba", "4e", 0, 0, 0.352], ["Cu", "2a", 0, 0, 0], ["F", "4c", 0, 0.5, 0], ["F", "4d", 0, 0.5, 0.25], ["F", "4e", 0, 0, 0.1206]], "relaxed_in": "r²SCAN", "starting_structure": "a calculated one from the Materials Project"}, "values": {"magnetic_order": "antiferromagnetic", "kind_of_order_is_decided_in_this_method": true, "net_moment_μB_per_formula_unit": 0.0, "site_moments_μB": {"Cu": [0.74, -0.74], "F1": [0.04, -0.04, 0.0], "F3": [0.06, -0.06]}, "list_of_orders": [{"order": "the ground state's order (spins opposed in half of the Cu–Cu pairs at 4.18 Å and half at 8.23 Å)", "energy_meV_per_magnetic_atom": -6.5}, {"order": "spins opposed in all of the Cu–Cu pairs at 4.18 Å and half at 8.23 Å", "energy_meV_per_magnetic_atom": -4.5}, {"order": "parallel spins", "energy_meV_per_magnetic_atom": 0}, {"order": "spins opposed in none of the Cu–Cu pairs at 4.18 Å and all at 8.23 Å", "energy_meV_per_magnetic_atom": 0.0}]}, "ground_state": {"method": "r²SCAN", "program": "dft", "energy_above_hull_meV_per_atom": 12}, "notes_on_the_results": {"notes": ["By their coarse meshes of k-points, the list's energies can be several meV off.", "The crystal lies 12 meV per atom above another structure of this formula, a measured one (COD 7221242) in space group Cmce.", "Spins are opposed in half of the Cu–Cu pairs at 4.18 Å and in all at 5.91 Å. The spins form alternating (101) layers, 4.0 Å apart. The pairs that F bridges at over 140° are Cu–F–Cu at 4.18 Å (180°), half opposed.", "This is the lowest state found from five collinear starts. The list's distances and energies, per Cu, are from rougher runs with fewer k-points, on the structure relaxed from parallel spins. With the two compared states relaxed and with the full k-points, this state lies 6.8 meV per Cu below parallel spins. The list leaves out the state without moments, which lies at +404. In the list, the states at 0 and 0.0 are metals.", "Without a U, the gap in r²SCAN of a compound with moments on an open d shell can be several times too narrow."]}}